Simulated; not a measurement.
{"formula": "Cs2LiAsO4", "space_group": "Cmc2_1", "property": "Seebeck coefficient against doping and temperature", "of": {"carriers": "holes"}, "method": {"name": "Boltzmann equation at a constant relaxation time, on r²SCAN's bands with spin–orbit coupling", "program": "The DFT code and BoltzTraP2 26.3.1", "known_error": "In our only tests with gaps over 1 eV in r²SCAN, on three oxides and TiCoSb, whose gaps reach 2.2 eV, it fell short of all 14 measured coefficients, typically by a third. Our checks add no k-points between the lines that a note describes, so a value can occasionally be off by several times what they show, above all where many bands cross near an edge, as in a supercell."}, "notes": ["Each mass is that of one parabolic band with as many holes and the same conductivity or Seebeck coefficient.", "While one sign of carrier conducts, the coefficient depends on how the relaxation time changes with energy, and not on its length. The second set of values has scattering in proportion to the density of states, which in doped crystals missed measurements by more, nearly always falling short, and sometimes had the wrong sign.", "Doping only moves the Fermi level in the static crystal's bands, which is crude at 10²¹ per cm³. Phonon drag and polarons are left out, and whether the crystal can be so doped or so heated isn't calculated.", "The remaining notes are on the crystal's structure and ground state.", "The gap in r²SCAN is typically 20 to 30% too narrow, by our tests."], "caution": "Some of these results are doubtful; see the notes after them.", "values": {"net_doping_per_cm3": [1e+18, 1e+19, 1e+20, 1e+21], "seebeck_coefficient_microvolt_per_K": {"300 K": [767, 569, 370, 173], "600 K": [828, 629, 431, 233], "900 K": [867, 669, 470, 273]}, "seebeck_coefficient_with_scattering_by_density_of_states_microvolt_per_K": {"300 K": [741, 542, 344, 147], "600 K": [802, 604, 406, 208], "900 K": [852, 653, 455, 259]}, "seebeck_coefficient_by_axis_microvolt_per_K": {"a": {"300 K": [769, 570, 372, 172], "600 K": [825, 626, 428, 230], "900 K": [864, 666, 468, 270]}, "b": {"300 K": [786, 588, 393, 220], "600 K": [893, 695, 497, 302], "900 K": [929, 730, 532, 334]}, "c": {"300 K": [759, 561, 363, 173], "600 K": [836, 637, 439, 243], "900 K": [873, 675, 476, 279]}}, "conductivity_over_relaxation_time_1e18_per_ohm_m_s": {"300 K": [0.0036, 0.036, 0.36, 3.4], "600 K": [0.0023, 0.023, 0.23, 2.1], "900 K": [0.0016, 0.016, 0.16, 1.5]}, "conductivity_over_relaxation_time_by_axis_1e18_per_ohm_m_s": {"a": {"300 K": [0.0086, 0.086, 0.86, 8.1], "600 K": [0.0054, 0.054, 0.54, 5.0], "900 K": [0.0038, 0.038, 0.37, 3.5]}, "b": {"300 K": [8.3e-05, 0.00083, 0.0082, 0.076], "600 K": [7.7e-05, 0.00077, 0.0077, 0.077], "900 K": [7.4e-05, 0.00074, 0.0074, 0.074]}, "c": {"300 K": [0.0021, 0.021, 0.21, 1.9], "600 K": [0.0014, 0.014, 0.14, 1.3], "900 K": [0.001, 0.01, 0.1, 0.96]}}, "fermi_level_below_the_valence_band_top_eV": {"300 K": [-0.18, -0.12, -0.06, 0.01], "600 K": [-0.41, -0.29, -0.17, -0.05], "900 K": [-0.66, -0.48, -0.3, -0.12]}, "conductivity_mass_in_electron_masses": {"300 K": [7.8, 7.8, 7.8, 8.4], "600 K": [12, 12, 12, 13], "900 K": [17, 17, 18, 18]}, "seebeck_mass_in_electron_masses": {"300 K": [8.3, 8.3, 8.3, 7.5], "600 K": [6.6, 6.6, 6.6, 6.4], "900 K": [6.0, 6.0, 6.0, 5.9]}, "highest_power_factor_over_relaxation_time_1e10_W_per_m_K2_s": {"300 K": 10, "600 K": 12, "900 K": 11}, "doping_at_that_power_factor_per_cm3": {"300 K": 9e+20, "600 K": 1e+21, "900 K": 1e+21}, "seebeck_coefficient_at_that_power_factor_microvolt_per_K": {"300 K": 183, "600 K": 233, "900 K": 273}, "gap_of_these_bands_eV": 4.78}, "structure": {"cell": {"a": 5.979, "b": 12.261, "c": 8.201}, "sites": [["Cs", "4a", 0, 0.0664, 0], ["Cs", "4a", 0, 0.3953, 0.1466], ["Li", "4a", 0, 0.2067, 0.4165], ["As", "4a", 0, 0.3017, 0.7023], ["O", "4a", 0, 0.1658, 0.6586], ["O", "4a", 0, 0.3619, 0.5152], ["O", "8b", 0.2321, 0.3383, 0.8073]], "relaxed_in": "r²SCAN", "starting_structure": "a measured one from the Crystallography Open Database"}, "ground_state": {"method": "r²SCAN", "program": "dft", "energy_above_hull_meV_per_atom": 0, "magnetic_order": "none"}, "notes_on_the_results": {"notes": ["The holes are so heavy that they may hop rather than move in bands, which the calculation assumes.", "The bands have a gap of 4.78 eV, against a gap of 4.78 eV without spin–orbit coupling.", "Within 0.3 eV of their top, the valence bands have maxima at the zone-boundary point k = (0, 1, 0) (one valley), at the zone-boundary point k = (0, 1, 0.5) (one valley, 0.04 eV lower), at the zone-boundary point k = (0, 1, 0) (one valley, in one spin–orbit branch, 0.10 eV lower), at the zone-boundary point k = (0, 1, 0.5) (one valley, 0.17 eV lower) and further off at other points. Here k is in the reciprocal axes of the conventional cell. Valleys with a barrier of under 15 meV between them count as one. Where the coupling parts the spins, a valley that is named for a point may lie beside it. Where two bands cross, the interpolation can make the crossing look like a valley.", "The sums count the calculated bands' states within 1.2 eV of the band edges, with BoltzTraP2's limit on the Fermi function's argument (fd._FD_XMAX) set to 60. For the second set, our script finds the mean squared velocity at each energy in bins of 0.005 meV, on up to eight randomly shifted k-meshes.", "BoltzTraP2 interpolated the bands from 337 k-points that symmetry leaves distinct, and misses further points near the edges by about 1 meV. The crystal's lattice planes lie up to 8.2 Å apart, so each k-point near a band edge was put on a line of 16 across the zone, at right angles to those planes. As a check, the sums were repeated with lines of half as many, and with a Fourier series that is smoother from one line to the next, each time with other random shifts. That changes the given tables of Seebeck coefficients and conductivities by 3% or less, with a coefficient's size taken as at least 86 μV/K and at most 500.", "The values without an axis are for grains of all orientations side by side. It can conduct under 5% as well along b as it does at best, so the coefficient there is of little use.", "The highest power factor is sought among the dopings of 10¹⁷ to 10²¹ per cm³ that give the coefficient the carriers' own sign, and leave the Fermi level within 0.5 eV of the gap. At 600 and 900 K it is still rising at one of those limits."]}, "run_times": {"this_property": ["r²SCAN+SOC single point with band energies, 3 runs (16 atoms, 45 k-points): from 15 s (bands at 25 k-points) to 48 s (bands at 72 k-points) on 16 vCPUs, summing to 93 s.", "r²SCAN+SOC single point with band energies (16 atoms, 45 k-points, bands at 237 k-points): 5.3 min on 16 vCPUs (Intel Xeon).", "BoltzTraP2, band interpolation and Boltzmann transport, 3 runs (16 atoms, 32 bands): from 46 s to 48 s (both of those: 337 irreducible k-points) on 4 vCPUs (Intel Xeon), summing to 2.3 min.", "BoltzTraP2, band interpolation and search for valleys (16 atoms, 32 bands, 106 irreducible k-points): 5 s on 4 vCPUs (AMD EPYC).", "Together these used 2.0 vCPU-hours."]}}